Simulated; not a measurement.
{"formula": "Ba2Cu2VF12", "space_group": "P-1", "property": "infrared spectrum", "method": {"name": "r²SCAN+U (U = 1 eV on V), from the harmonic vibrations at Γ and the Born charges, with those charges from Berry phases, and with the electronic permittivity in HSE06", "program": "dft", "known_error": "In our tests of r²SCAN on 200 measured infrared and Raman lines of 41 crystals, half of the frequencies were within 1.6% and nine in ten within 7%, soft ones worst, but no intensity was compared with a measurement; none of those tests was on a magnet."}, "notes": ["In our tests HSE06's electronic permittivity was 5% below the measured one in MnO, and 7 to 25% below PBEsol+U's in four oxides.", "By symmetry, the optical modes are 24Ag, seen in Raman spectra alone; and 24Au, seen in infrared spectra alone.", "Only a few kinds of bond are examined in naming a mode's motion, so it may also stretch others.", "The lines are at their harmonic, transverse frequencies. Stability away from Γ wasn't calculated. Intensities are areas, averaged over directions and for a mole of the formula as it's written. A relative one has the largest as 100, and is null where symmetry forbids the line. Only the main shares of the kinetic energy are given.", "The remaining notes are on the crystal's structure and ground state.", "r²SCAN+U can choose the wrong magnetic order, or give one to a crystal that really has none."], "caution": "Some of these results are doubtful; see the notes after them.", "structure": {"cell": {"a": 5.306, "b": 7.082, "c": 7.295, "alpha": 65.51, "beta": 69.59, "gamma": 71.58}, "sites": [["Ba", "2i", 0.2242, 0.2902, 0.2869], ["Cu", "2i", 0.4505, 0.7154, 0.3295], ["V", "1a", 0, 0, 0], ["F", "2i", 0.0287, 0.7428, -0.0059], ["F", "2i", 0.0924, 0.8779, 0.2586], ["F", "2i", 0.2308, 0.4498, 0.5655], ["F", "2i", 0.3253, 0.8482, 0.5309], ["F", "2i", 0.3694, 0.9958, 0.8626], ["F", "2i", 0.4635, 0.4149, 0.866]], "relaxed_in": "r²SCAN+U (U = 1 eV on V)", "starting_structure": "a calculated one from the Materials Project"}, "values": {"infrared_active_lines": 24, "strongest_line_cm-1": 531, "its_intensity_km_per_mol": 779, "total_intensity_km_per_mol": 4886, "highest_polar_longitudinal_frequency_cm-1": 696, "lines": [{"frequency_cm-1": 68, "symmetry": "Au", "relative_intensity": 18, "raman_active": false, "kinetic_energy": "Ba 54%, F 31%"}, {"frequency_cm-1": 69, "symmetry": "Ag", "relative_intensity": null, "raman_active": true, "kinetic_energy": "Ba 79%, F 17%"}, {"frequency_cm-1": 81, "symmetry": "Ag", "relative_intensity": null, "raman_active": true, "kinetic_energy": "Ba 78%"}, {"frequency_cm-1": 88, "symmetry": "Ag", "relative_intensity": null, "raman_active": true, "kinetic_energy": "Ba 63%, F 30%"}, {"frequency_cm-1": 91, "symmetry": "Au", "relative_intensity": 25, "raman_active": false, "kinetic_energy": "Ba 55%, F 31%"}, {"frequency_cm-1": 101, "symmetry": "Ag", "relative_intensity": null, "raman_active": true, "kinetic_energy": "F 49%, Ba 39%"}, {"frequency_cm-1": 105, "symmetry": "Au", "relative_intensity": 14, "raman_active": false, "kinetic_energy": "F 55%, Ba 31%"}, {"frequency_cm-1": 123, "symmetry": "Ag", "relative_intensity": null, "raman_active": true, "kinetic_energy": "F 51%, Cu 46%"}, {"frequency_cm-1": 132, "symmetry": "Ag", "relative_intensity": null, "raman_active": true, "kinetic_energy": "F 88%"}, {"frequency_cm-1": 134, "symmetry": "Au", "relative_intensity": 0, "raman_active": false, "kinetic_energy": "F 70%, Cu 18%"}, {"frequency_cm-1": 137, "symmetry": "Au", "relative_intensity": 17, "raman_active": false, "kinetic_energy": "F 40%, Cu 30%, Ba 24%"}, {"frequency_cm-1": 141, "symmetry": "Ag", "relative_intensity": null, "raman_active": true, "kinetic_energy": "F 82%"}, {"frequency_cm-1": 147, "symmetry": "Au", "relative_intensity": 4, "raman_active": false, "kinetic_energy": "F 64%, Cu 27%"}, {"frequency_cm-1": 149, "symmetry": "Ag", "relative_intensity": null, "raman_active": true, "kinetic_energy": "F 60%, Cu 30%"}, {"frequency_cm-1": 166, "symmetry": "Ag", "relative_intensity": null, "raman_active": true, "kinetic_energy": "F 75%, Cu 24%"}, {"frequency_cm-1": 167, "symmetry": "Au", "relative_intensity": 5, "raman_active": false, "kinetic_energy": "F 77%, Cu 15%"}, {"frequency_cm-1": 171, "symmetry": "Ag", "relative_intensity": null, "raman_active": true, "kinetic_energy": "F 56%, Cu 36%"}, {"frequency_cm-1": 175, "symmetry": "Au", "relative_intensity": 5, "raman_active": false, "kinetic_energy": "F 85%"}, {"frequency_cm-1": 189, "symmetry": "Au", "relative_intensity": 2, "raman_active": false, "kinetic_energy": "F 89%"}, {"frequency_cm-1": 192, "symmetry": "Ag", "relative_intensity": null, "raman_active": true, "kinetic_energy": "F 90%"}, {"frequency_cm-1": 199, "symmetry": "Au", "relative_intensity": 47, "raman_active": false, "kinetic_energy": "F 75%, Cu 17%"}, {"frequency_cm-1": 207, "symmetry": "Ag", "relative_intensity": null, "raman_active": true, "kinetic_energy": "F 95%"}, {"frequency_cm-1": 207, "symmetry": "Au", "relative_intensity": 9, "raman_active": false, "kinetic_energy": "F 87%"}, {"frequency_cm-1": 218, "symmetry": "Au", "relative_intensity": 19, "raman_active": false, "kinetic_energy": "F 84%"}, {"frequency_cm-1": 241, "symmetry": "Ag", "relative_intensity": null, "raman_active": true, "kinetic_energy": "F 83%, Cu 17%"}, {"frequency_cm-1": 242, "symmetry": "Au", "relative_intensity": 15, "raman_active": false, "kinetic_energy": "F 86%"}, {"frequency_cm-1": 247, "symmetry": "Au", "relative_intensity": 17, "raman_active": false, "kinetic_energy": "F 91%"}, {"frequency_cm-1": 254, "symmetry": "Ag", "relative_intensity": null, "raman_active": true, "kinetic_energy": "F 96%"}, {"frequency_cm-1": 270, "symmetry": "Ag", "relative_intensity": null, "raman_active": true, "kinetic_energy": "F 80%, Cu 20%"}, {"frequency_cm-1": 280, "symmetry": "Ag", "relative_intensity": null, "raman_active": true, "kinetic_energy": "F 99%"}, {"frequency_cm-1": 291, "symmetry": "Au", "relative_intensity": 10, "raman_active": false, "kinetic_energy": "F 91%"}, {"frequency_cm-1": 294, "symmetry": "Ag", "relative_intensity": null, "raman_active": true, "kinetic_energy": "F 95%"}, {"frequency_cm-1": 304, "symmetry": "Ag", "relative_intensity": null, "raman_active": true, "kinetic_energy": "F 97%"}, {"frequency_cm-1": 310, "symmetry": "Au", "relative_intensity": 11, "raman_active": false, "kinetic_energy": "F 82%"}, {"frequency_cm-1": 319, "symmetry": "Au", "relative_intensity": 2, "raman_active": false, "kinetic_energy": "F 70%, V 27%"}, {"frequency_cm-1": 339, "symmetry": "Au", "relative_intensity": 3, "raman_active": false, "kinetic_energy": "F 88%", "motion": "stretches Cu–F"}, {"frequency_cm-1": 390, "symmetry": "Au", "relative_intensity": 23, "raman_active": false, "kinetic_energy": "F 68%, Cu 22%", "motion": "stretches Cu–F"}, {"frequency_cm-1": 399, "symmetry": "Ag", "relative_intensity": null, "raman_active": true, "kinetic_energy": "F 85%", "motion": "stretches Cu–F"}, {"frequency_cm-1": 431, "symmetry": "Au", "relative_intensity": 39, "raman_active": false, "kinetic_energy": "F 91%", "motion": "stretches Cu–F"}, {"frequency_cm-1": 456, "symmetry": "Ag", "relative_intensity": null, "raman_active": true, "kinetic_energy": "F 94%", "motion": "stretches Cu–F"}, {"frequency_cm-1": 486, "symmetry": "Ag", "relative_intensity": null, "raman_active": true, "kinetic_energy": "F 98%", "motion": "stretches V–F"}, {"frequency_cm-1": 496, "symmetry": "Au", "relative_intensity": 76, "raman_active": false, "kinetic_energy": "F 65%, Cu 35%", "motion": "stretches Cu–F"}, {"frequency_cm-1": 499, "symmetry": "Ag", "relative_intensity": null, "raman_active": true, "kinetic_energy": "F 83%, Cu 17%", "motion": "stretches Cu–F"}, {"frequency_cm-1": 519, "symmetry": "Ag", "relative_intensity": null, "raman_active": true, "kinetic_energy": "F 85%", "motion": "stretches Cu–F"}, {"frequency_cm-1": 531, "symmetry": "Au", "relative_intensity": 100, "raman_active": false, "kinetic_energy": "F 62%, V 38%", "motion": "stretches V–F"}, {"frequency_cm-1": 580, "symmetry": "Au", "relative_intensity": 72, "raman_active": false, "kinetic_energy": "F 60%, V 39%", "motion": "stretches V–F"}, {"frequency_cm-1": 599, "symmetry": "Ag", "relative_intensity": null, "raman_active": true, "kinetic_energy": "F 100%", "motion": "stretches V–F"}, {"frequency_cm-1": 630, "symmetry": "Au", "relative_intensity": 97, "raman_active": false, "kinetic_energy": "F 56%, V 44%", "motion": "stretches V–F"}]}, "ground_state": {"method": "r²SCAN+U", "program": "dft", "energy_above_hull_meV_per_atom": 6, "magnetic_order": "antiferromagnetic", "kind_of_order_is_decided_in_this_method": false}, "notes_on_the_results": {"notes": ["The second strongest line, at 630 cm⁻¹, is 97% as strong as the strongest, so a small error could make them change places.", "The Born charges, as means over directions and each element's atoms, are 2.79 for Ba, 2.03 for Cu, 4.42 for V and −1.17 for F. A line's dipole needn't follow from the mean Born charges, since their principal values run from −2.15 to −0.56 for F.", "The remaining notes are on the crystal's structure and ground state.", "The magnetic order is undecided, since the lowest states are too close to rank with confidence.", "The crystal has moments on Cu, which has no U, and in our tests on such compounds the gap in r²SCAN+U was typically a third of HSE06's."]}, "run_times": {"this_property": ["r²SCAN+U finite-difference Γ-point phonons with their ground state (34 atoms, 48 k-points, spin-polarised): 34 min on 16 vCPUs (AMD EPYC).", "r²SCAN+U single point with Berry-phase polarisation, 52 runs (34 atoms, 140 k-points, spin-polarised): 56 s to 3.7 min each on 16 vCPUs (AMD EPYC), summing to 2.5 h.", "HSE06 single point (34 atoms, 16 k-points, spin-polarised): 33 min on 16 vCPUs (AMD EPYC).", "HSE06 DFPT permittivity and Born charges with their ground state (34 atoms, 16 k-points, further k-points of its own for the field's response, spin-polarised): 13 min on 32 vCPUs (AMD EPYC).", "Together these used 64 vCPU-hours."]}}